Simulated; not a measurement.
{"formula": "CdS", "space_group": "F-43m", "property": "point defect", "of": {"defect": "S vacancy"}, "method": {"name": "DD-RSH-CAM supercell at one k-point, with the atoms relaxed from where r²SCAN left them after a search in PBEsol, and corrected for its size, with r²SCAN's changes of energy in a larger supercell of 128 atoms", "program": "VASP 6.6.1, with our DFT code for the band gap and the permittivities, and pydefect 0.10.1 for the correction", "known_error": "Seven anion vacancies' levels were 0.2 eV from measured ones on average; those tests had no larger supercell and no relaxation in the hybrid."}, "notes": ["VASP then relaxed the perfect cell and five of the defect's structures in DD-RSH-CAM, on the same lattice. The perfect cell's atoms hardly moved. The valence-band top is the perfect cell's highest level, moved by r²SCAN's step from its k-point to the true top, and the gap of 2.7 eV is DD-RSH-CAM's by our DFT code. DD-RSH-CAM's share of exact exchange falls from 100% at short range to 18% at long range, which is the inverse of the crystal's electronic permittivity, and is half way between at 0.4 Å.", "The remaining notes are on the crystal's structure and ground state.", "The gap in r²SCAN is typically 20 to 30% too narrow, by our tests."], "caution": "Some of these results are doubtful; see the notes after them.", "values": {"host_band_gap_eV": 2.68, "stable_charges": [2, 0], "transition_levels": [{"charges": "+2/0", "above_valence_band_eV": 1.82, "below_conduction_band_eV": 0.86}]}, "structure": {"cell": {"a": 5.878}, "sites": [["Cd", "4a", 0, 0, 0], ["S", "4c", 0.25, 0.25, 0.25]], "relaxed_in": "r²SCAN", "starting_structure": "a measured one from the Crystallography Open Database"}, "ground_state": {"method": "r²SCAN", "program": "our DFT code", "energy_above_hull_meV_per_atom": 0, "magnetic_order": "none"}, "notes_on_the_results": {"notes": ["Charges from +2 to −2 were calculated, in a supercell of 54 atoms whose images lie 12.5 Å apart. There, at one mean-value k-point, away from Γ, VASP relaxed 13 defect structures with PBEsol, and then, with r²SCAN, the best at each charge that the defect held. A relaxation stops, often at its first step in the second functional, once it is predicted to gain under 4 meV more in the first or 8 meV in the second, and that gain is counted. One that runs out of steps may have up to 50 meV left. The size correction (after Kumagai and Oba) uses a static permittivity of 9.1.", "With r²SCAN, VASP also relaxed the states that are stable or nearly so in a larger supercell, of 128 atoms whose images lie 16.6 Å apart, and corrected them likewise. That changed their energies by −0.03 eV at +2, +0.02 eV at +1 and −0.13 eV at 0. DD-RSH-CAM wasn't run in that cell, and its energies at those charges are given the same changes.", "As the Fermi level rises through the gap, the defect's charge goes from +2 to 0. (+2/0) lies 1.82 eV above the valence-band top and 0.86 eV below the conduction-band bottom. It takes more than one electron at once (negative U), and there the charge +1 lies 0.43 eV higher. No negative state was found to be stable in the gap.", "Counting from the valence-band top, the study from r²SCAN's energies, in HSE06's gap of 2.1 eV, has (+2/0) at 1.30 eV. That puts (+2/0) 0.81 eV below HSE06's conduction-band bottom.", "At a charge of +2, its 4 nearest Cd (at first 2.55 Å away) move about 0.55 Å outwards. At a charge of 0, its 4 nearest Cd (at first 2.55 Å away) move by up to 0.5 Å inwards.", "The defect's own relaxation in DD-RSH-CAM gained 0.00 eV at +2, 0.01 eV at +1, 0.04 eV at 0, 0.06 eV at −1 and 0.03 eV at −2.", "The following capture's numbers are only for information, and aren't settled, since one of its two states isn't counted as stable. At a charge of 0 the defect can capture a hole from the valence-band top, which frees 1.40 eV. The atoms then move, by 12.5 amu^½ Å in mass-weighted distance, and give 1.02 eV to phonons, so the emission peaks at 0.38 eV. Of that relaxation, 0.12 eV is the correction for the cell's size, mostly for the ions' polarisation beyond it. The motion and its forces are only those within the cell. By the forces that set off that motion, the phonons' mean energy is 14 meV, and so the Huang–Rhys factor is 72. That makes the band 0.28 eV wide at half its height in the cold, and 0.55 eV at 300 K. The two states' parabolas cross 0.04 eV up, which is the classical barrier to capture without light. Any error in DD-RSH-CAM's gap passes into these energies. This capture is at the level (+1/0), 1.40 eV above the valence-band top and 1.29 eV below the conduction-band bottom. That isn't among the levels above, since the state at a charge of +1 misses being stable by 0.43 eV where it comes nearest. In that state, with one unpaired electron and 37% of the atoms' spin on three Cd, its 4 nearest Cd (at first 2.55 Å away) move by up to 0.3 Å outwards.", "Another form of this crystal is 3 meV per atom lower, so this one may be unstable to a distortion that this supercell can't hold."]}, "run_times": {"this_property": ["Our DFT code, r²SCAN DFPT permittivity and Born charges with their ground state (2 atoms, 7×7×7 k-mesh, 9×9×9 k-mesh for the density and further k-points of its own for the field's response): 16 s on 4 vCPUs (AMD EPYC).", "Our DFT code, RPA@r²SCAN dielectric matrix at one q-point with its ground state (2 atoms, 2×2×2 k-mesh, 456 empty bands, 150 eV screening cutoff): 3 s on 4 vCPUs (AMD EPYC).", "Our DFT code, DD-RSH-CAM single point (2 atoms, 6×6×6 k-mesh): 5 s on 16 vCPUs (AMD EPYC).", "Our DFT code, r²SCAN single point (2 atoms, 6×6×6 k-mesh): 3 s on 4 vCPUs (AMD EPYC).", "Our DFT code, HSE06 single point (2 atoms, 6×6×6 k-mesh): 4 s on 16 vCPUs (AMD EPYC).", "Our DFT code, r²SCAN single point with band energies (2 atoms, 7×7×7 k-mesh, bands at 4 k-points): 4 s on 4 vCPUs (AMD EPYC).", "Our DFT code, r²SCAN DFPT Γ-point phonons, permittivity and Born charges with their ground state (2 atoms, 7×7×7 k-mesh, 9×9×9 k-mesh for the density and further k-points of its own for the field's response): 11 s on 4 vCPUs (AMD EPYC).", "pydefect, finite-size charge corrections, 22 runs: 2 to 3 s each on 4 vCPUs, summing to 52 s.", "Its runs, timed or not, include those on the perfect crystal, and the semilocal search for the defect's structures."]}}